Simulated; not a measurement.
{"formula": "Na5TbW4O16", "space_group": "I4_1/a", "property": "refractive index and optical absorption", "method": {"name": "r²SCAN by independent particles, moved to HSE06's gap, without excitons, local fields, phonons or spin–orbit coupling", "program": "our DFT code", "known_error": "We have no test with 4f electrons held in the core, and in our tests on 54 other crystals with direct gaps over 1.2 eV, it missed the refractive index measured below the gap by 3% on average."}, "notes": ["If p, d or f levels of W form a band edge, spin–orbit coupling mixes them, which can brighten a weak or forbidden transition, though not one that parity forbids. The 4f electrons of Tb are held in the core, so every transition from or to them is missing, and the real crystal can absorb light below these onsets.", "The onsets share the error of HSE06's gap. In our tests on 35 oxides of early transition metals to which it gave over 4 eV, HSE06's gap was always wider than the measured one, mostly an edge of absorption, by 1.0 eV on average.", "The remaining notes are on the crystal's structure and ground state.", "Tb is calculated as trivalent, with its 4f electrons held in the core, so their moment and levels are left out. Its PAW file is pslibrary's, regenerated with an added f projector that was set by agreement with VASP.", "Tb's filled 4f level can really lie above the anions' bands, and narrow the gap greatly.", "The gap in r²SCAN is usually too narrow, unless a real 4f level lies inside it.", "The ground state's values with spin–orbit coupling are our DFT code's without it, plus the changes that VASP finds in r²SCAN, since our DFT code can't add it with our PAW files that hold 4f electrons in the core."], "caution": "Some of these results are doubtful; see the notes after them.", "values": {"refractive_index_at_long_wavelengths": 1.83, "electronic_permittivity": 3.37, "refractive_index_at_589_nm": 1.87, "refractive_index_at_589_nm_by_polarisation": {"across c": 1.86, "along c": 1.87}, "birefringence_at_long_wavelengths": 0.004, "birefringence_at_589_nm": 0.004, "abbe_number": 39, "onset_of_direct_absorption_at_1_per_μm_eV": 6.31, "onset_above_band_gap_eV": 0.11, "onset_of_direct_absorption_at_10_per_μm_eV": 6.4, "direct_absorption_at_589_nm_per_μm": 0, "efficiency_of_an_ideal_solar_cell_0.5_μm_thick_by_direct_absorption_percent": 0.0}, "structure": {"origin_choice": 2, "cell": {"a": 11.449, "c": 11.274}, "sites": [["Na", "4a", 0, 0.25, 0.125], ["Na", "16f", 0.12, 0.0448, 0.8445], ["Tb", "4b", 0, 0.25, 0.625], ["W", "16f", 0.0933, 0.0669, 0.3638], ["O", "16f", 0.03, 0.3982, 0.2748], ["O", "16f", 0.0609, 0.3644, 0.7891], ["O", "16f", 0.0811, 0.4287, 0.5585], ["O", "16f", 0.1836, 0.4652, 0.9811]], "relaxed_in": "r²SCAN", "starting_structure": "a calculated one from the Materials Project"}, "ground_state": {"method": "r²SCAN", "program": "our DFT code", "energy_above_hull_meV_per_atom": 0, "magnetic_order_without_4f_moments": "none"}, "notes_on_the_results": {"notes": ["Every transition is moved up by 1.11 eV, which makes the least direct gap 6.20 eV, as in HSE06. That is also its band gap.", "The transition across r²SCAN's least direct gap, at Γ, is forbidden or nearly so: its Kane energy 2|p|²/m is under 0.01 eV. The first transition at that point whose mean Kane energy is 1 eV or more lies 0.45 eV higher.", "The polarisations' onsets lie close together: their spread, from where one reaches 1 per μm to where all do, is 0.04 eV.", "Up to 13 eV, the mean ε₂, smoothed by 0.1 eV, has peaks of 6.8 at 7.0 eV and 4.8 at 10.7 eV.", "Spin–orbit coupling, which is left out, narrows the least direct gap by an estimated 0.07 eV, and may move the onsets by as much."]}, "run_times": {"this_property": ["Our DFT code, HSE06 single point with band energies (52 atoms, 2×2×2 k-mesh, bands at 1 k-point): 4.0 min on 16 vCPUs (AMD EPYC).", "Our DFT code, r²SCAN single point with independent-particle optics (52 atoms, 3×3×3 k-mesh, 415 bands, k·p interpolation between the k-points): 72 s on 16 vCPUs (AMD EPYC).", "Our DFT code, r²SCAN single point with independent-particle optics (52 atoms, 3×3×3 k-mesh, 1 k-point for the optics, 148 empty bands): 34 s on 16 vCPUs (AMD EPYC).", "Together these used 92 vCPU-minutes."]}}